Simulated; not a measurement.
{"formula": "Sr3Pd7B2", "space_group": "R-3m", "property": "phonon-limited electrical resistivity", "method": {"name": "Harmonic phonons and their coupling to the electrons by linear response in r²SCAN, without spin–orbit coupling, and then the Boltzmann equation, whose result our own script scales to the converged plasma energy", "program": "dft", "known_error": "In our tests it gave 0.35 to 1.6 times the measured resistivities of 37 compounds, and typically 0.85 times."}, "notes": ["The mesh of phonons stands for a supercell 11 Å wide. The electrons' smearing of 0.4 eV, with which the phonons were calculated, can hide a weak charge-density wave. For the sums over the Fermi surface, the phonons and their coupling were interpolated onto a much denser mesh.", "The resistivity that is given without an axis is the inverse of the conductivity's mean over directions, the mean free path is a mean too, and the plasma energy a root mean square.", "In our tests on 20 superconductors, λ in r²SCAN was typically 1.5 times the value inferred from experiment."], "values": {"resistivity_300K_microohm_cm": 22, "resistivity_by_axis_300K_microohm_cm": {"a": 34, "c": 13}, "resistivity_rise_300K_percent_per_K": 0.39, "resistivity_77K_microohm_cm": 3.4, "resistivity_of_8nm_wire_along_best_of_three_axes_300K_microohm_cm": 32, "current_weighted_mean_free_path_300K_nm": 16, "drude_lifetime_300K_fs": 29, "electronic_thermal_conductivity_by_wiedemann_franz_300K_W_per_m_K": 33, "plasma_energy_eV": 2.7, "plasma_energy_by_axis_eV": {"a": 2.2, "c": 3.6}, "root_mean_square_fermi_speed_1e6_m_per_s": 0.48, "states_of_both_spins_at_fermi_level_per_eV_per_atom": 0.22, "electron_phonon_coupling_lambda": 0.16, "transport_electron_phonon_coupling": 0.15, "phonon_energy_below_which_half_of_the_transport_coupling_lies_meV": 15, "phonon_energy_below_which_half_of_the_resistivity_at_77K_lies_meV": 12}, "structure": {"cell": {"a": 5.605, "c": 23.296}, "sites": [["Sr", "3a", 0, 0, 0], ["Sr", "6c", 0, 0, 0.1442], ["Pd", "3b", 0, 0, 0.5], ["Pd", "18h", 0.1654, 0.8346, 0.3962], ["B", "6c", 0, 0, 0.3314]], "relaxed_in": "r²SCAN", "starting_structure": "a calculated one, made by putting other elements into a structure from the Materials Project or the Crystallography Open Database and relaxing it with the learned potential PET-OMat"}, "ground_state": {"method": "r²SCAN", "program": "dft", "energy_above_hull_meV_per_atom": 3, "magnetic_order": "none"}, "notes_on_the_results": {"notes": ["In μΩ cm, the resistivity is 1207 times the transport coupling, λ_tr, over the square of the plasma energy in eV, times 0.90 for how fully 300 K excites the phonons, and times 0.99 for the rest: the current favours the states that scatter least, and the bands change within kT of the Fermi level. The rise with temperature and the value at 77 K are by Ziman's formula, which at 77 K lay 10 to 80% above the full Boltzmann equation in our tests.", "The wire is a square one along c, the best of three directions at right angles, whose walls scatter every electron diffusely. Wires in other directions may differ: in our two tests on cubic metals, they gave up to 7% more in NiAl, and about twice as much in ReO₃.", "The mean free path isn't scaled to the converged plasma energy, and its convergence with the mesh for the Fermi surface wasn't checked. With an eighth of the points on the mesh for the Fermi surface, the resistivity comes out 1% lower, and changes by up to 2% along single directions, and the wire's differs by under 1%. The full mesh's density of states is within 3% of the converged one. The phonons' own mesh wasn't refined."]}, "run_times": {"this_property": ["r²SCAN single point, 2 runs (12 atoms): 9 s (49 k-points) and 29 s (500 k-points) on 4 vCPUs (Intel Xeon).", "r²SCAN relaxation (12 atoms, 196 k-points, 3 steps): 6 s on 16 vCPUs (Intel Xeon).", "r²SCAN DFPT electron–phonon coupling with its ground state, Boltzmann resistivity and Eliashberg equations (12 atoms, 6×6×6 k-mesh, 2×2×2 q-mesh, 16×16×16 fine k- and q-mesh): 30 min on 60 vCPUs (Intel Xeon).", "Together these used 30 vCPU-hours."]}}